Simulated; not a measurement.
{"formula": "Ag2ZnSiTe4", "space_group": "I-4", "property": "Seebeck coefficient against doping and temperature", "of": {"carriers": "holes"}, "method": {"name": "Boltzmann equation at a constant relaxation time, on r²SCAN's bands with spin–orbit coupling and without rVV10", "program": "The DFT code and BoltzTraP2 26.3.1", "known_error": "In our tests on 18 doped crystals with gaps under 1 eV in r²SCAN, it missed 76 measured coefficients by 24 μV/K in the median, and nine in ten by under 100."}, "notes": ["BoltzTraP2 interpolated the bands from 241 k-points that symmetry leaves distinct, and misses further points near the edges by about 1 meV.", "Each mass is that of one parabolic band with as many holes and the same conductivity or Seebeck coefficient. Those are of the holes alone, and count the undoped crystal's own among them.", "The values without an axis are for grains of all orientations side by side.", "While one sign of carrier conducts, the coefficient depends on how the relaxation time changes with energy, and not on its length. The second set of values has scattering in proportion to the density of states, which in doped crystals missed measurements by more, nearly always falling short, and sometimes had the wrong sign.", "Doping only moves the Fermi level in the static crystal's bands, which is crude at 10²¹ per cm³. Phonon drag and polarons are left out, and whether the crystal can be so doped or so heated isn't calculated.", "The remaining notes are on the crystal's structure and ground state.", "r²SCAN+rVV10 puts Cu's and Ag's filled d levels too high, so such a compound's gap is typically 0.6 to 1.1 eV too narrow, and can close.", "With spin–orbit coupling a gap in r²SCAN+rVV10 is usually too narrow, so it needn't be nearer the real one than the gap without."], "caution": "Some of these results are doubtful; see the notes after them.", "values": {"net_doping_per_cm3": [1e+18, 1e+19, 1e+20, 1e+21], "seebeck_coefficient_microvolt_per_K": {"300 K": [395, 218, 104, 38], "600 K": [541, 348, 184, 74], "900 K": [597, 428, 244, 103]}, "seebeck_coefficient_with_scattering_by_density_of_states_microvolt_per_K": {"300 K": [298, 123, 39, 1], "600 K": [424, 233, 87, 5], "900 K": [416, 308, 136, 19]}, "seebeck_coefficient_by_axis_microvolt_per_K": {"a": {"300 K": [418, 236, 108, 37], "600 K": [553, 359, 187, 73], "900 K": [598, 431, 246, 101]}, "c": {"300 K": [367, 192, 95, 39], "600 K": [521, 330, 178, 77], "900 K": [595, 420, 242, 108]}}, "conductivity_over_relaxation_time_1e18_per_ohm_m_s": {"300 K": [0.068, 0.63, 5.2, 38], "600 K": [0.054, 0.54, 4.9, 36], "900 K": [0.047, 0.46, 4.3, 32]}, "conductivity_over_relaxation_time_by_axis_1e18_per_ohm_m_s": {"a": {"300 K": [0.056, 0.55, 5.3, 38], "600 K": [0.052, 0.51, 4.9, 36], "900 K": [0.047, 0.45, 4.3, 32]}, "c": {"300 K": [0.092, 0.8, 5.2, 38], "600 K": [0.06, 0.58, 4.9, 36], "900 K": [0.049, 0.47, 4.3, 32]}}, "undoped_seebeck_coefficient_microvolt_per_K": {"600 K": -308, "900 K": -134}, "undoped_seebeck_coefficient_with_scattering_by_density_of_states_microvolt_per_K": {"600 K": -690, "900 K": -415}, "undoped_seebeck_coefficient_by_axis_microvolt_per_K": {"a": {"600 K": -357, "900 K": -184}, "c": {"600 K": -208, "900 K": -17}}, "undoped_conductivity_over_relaxation_time_1e18_per_ohm_m_s": {"600 K": 0.00027, "900 K": 0.012}, "undoped_conductivity_over_relaxation_time_by_axis_1e18_per_ohm_m_s": {"a": {"600 K": 0.00027, "900 K": 0.013}, "c": {"600 K": 0.00026, "900 K": 0.011}}, "undoped_carriers_of_each_sign_per_cm3": {"600 K": 1600000000000000.0, "900 K": 1.1e+17}, "fermi_level_below_the_valence_band_top_eV": {"300 K": [-0.05, 0.02, 0.13, 0.36], "600 K": [-0.17, -0.05, 0.1, 0.34], "900 K": [-0.33, -0.15, 0.04, 0.31]}, "conductivity_mass_in_electron_masses": {"300 K": [0.42, 0.45, 0.54, 0.74], "600 K": [0.52, 0.53, 0.58, 0.79], "900 K": [0.61, 0.62, 0.65, 0.89]}, "seebeck_mass_in_electron_masses": {"300 K": [0.46, 0.52, 0.81, 1.3], "600 K": [0.72, 0.75, 0.9, 1.3], "900 K": [0.92, 0.93, 1.0, 1.2]}, "highest_power_factor_over_relaxation_time_1e10_W_per_m_K2_s": {"300 K": 6.1, "600 K": 21, "900 K": 36}, "doping_at_that_power_factor_per_cm3": {"300 K": 2e+20, "600 K": 5e+20, "900 K": 6e+20}, "seebeck_coefficient_at_that_power_factor_microvolt_per_K": {"300 K": 76, "600 K": 102, "900 K": 134}, "with_a_coefficient_of_at_least_100_microvolt_per_K": {"highest_power_factor_over_relaxation_time_1e10_W_per_m_K2_s": {"300 K": 5.7}, "doping_at_that_power_factor_per_cm3": {"300 K": 1e+20}, "seebeck_coefficient_at_that_power_factor_microvolt_per_K": {"300 K": 101}}, "gap_of_these_bands_eV": 0.95}, "structure": {"cell": {"a": 6.303, "c": 11.816}, "sites": [["Ag", "2a", 0, 0, 0], ["Ag", "2c", 0, 0.5, 0.25], ["Zn", "2b", 0, 0, 0.5], ["Si", "2d", 0, 0.5, 0.75], ["Te", "8g", 0.2243, 0.2593, 0.6269]], "relaxed_in": "r²SCAN+rVV10", "starting_structure": "a calculated one, made by putting other elements into a structure from the Materials Project or the Crystallography Open Database and relaxing it with the learned potential PET-OMat"}, "ground_state": {"method": "r²SCAN+rVV10", "program": "dft", "energy_above_hull_meV_per_atom": 1, "magnetic_order": "none"}, "notes_on_the_results": {"notes": ["The undoped crystal's own electrons and holes change the coefficient by 10 μV/K or more up to 10¹⁸ per cm³ at 900 K, and the second set's often at heavier doping and lower temperature too. Those values hang on the gap, and on giving electrons and holes the same relaxation time. r²SCAN usually makes a gap too narrow. HSE06 gives these bands a gap of 1.38 eV.", "The bands have a gap of 0.95 eV, against a gap of 1.12 eV without spin–orbit coupling.", "Within 0.3 eV of their top, the valence bands have maxima at Γ (one valley) and at Γ (one valley, 0.12 eV lower).", "The undoped values hang on the gap, and the coefficient above all on the assumption that electrons and holes have the same relaxation time. At 600 K they hold only for a perfect crystal, since a real one's defects can outnumber so few carriers. At 300 K the gap is too wide for the sums to give them.", "The highest power factor is sought among the dopings of 10¹⁷ to 10²¹ per cm³ that give the coefficient the carriers' own sign, and leave the Fermi level within 0.5 eV of the gap. At 300 K its coefficient is under 100 μV/K in size, so the carriers' own conduction of heat would leave a poor thermoelectric."]}, "run_times": {"this_property": ["r²SCAN single point (8 atoms, 36 k-points): 6 s on 4 vCPUs (Intel Xeon 6975P-C).", "r²SCAN single point (8 atoms, 200 k-points): 9 s on 16 vCPUs (Intel Xeon).", "r²SCAN single point with band energies, 2 runs (8 atoms, 36 k-points): 11 s (bands at 18 k-points) and 20 s (bands at 62 k-points) on 4 vCPUs (Intel Xeon Platinum 8488C).", "r²SCAN+SOC single point with band energies, 2 runs (8 atoms, 36 k-points): 38 s (bands at 18 k-points) and 1.8 min (bands at 34 k-points) on 4 vCPUs (Intel Xeon).", "r²SCAN+SOC single point with band energies, 2 runs (8 atoms, 36 k-points): 27 s (bands at 112 k-points) and 46 s (bands at 113 k-points) on 16 vCPUs (AMD EPYC).", "BoltzTraP2, band interpolation and Boltzmann transport (8 atoms, 10 bands, 241 irreducible k-points): 13 s on 4 vCPUs (AMD EPYC).", "BoltzTraP2, band interpolation and search for valleys (8 atoms, 10 bands, 241 irreducible k-points): 16 s on 4 vCPUs (AMD EPYC).", "Together these used 36 vCPU-minutes."]}}